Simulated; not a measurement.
{"formula": "Cu2Sb3", "space_group": "R-3c", "property": "electric field gradients and quadrupole couplings", "method": {"name": "r²SCAN", "program": "dft", "known_error": "In our tests on 74 crystals, 83 quadrupole couplings of various elements lay typically 10% from the measured ones, and within 25% four times in five, though small ones can be far off."}, "notes": ["The gradients are for atoms at rest. Vzz is the tensor's principal value of largest size. A coupling is the size of eQVzz/h, for the isotope's tabulated quadrupole moment Q (Stone, IAEA, INDC(NDS)-0833, 2021).", "Spin–orbit coupling is left out, which can move the gradients at and beside Sb. In our tests it moved some heavy elements' by next to nothing, and Bi's in Bi₂Se₃ by over half."], "caution": "Some of these results are doubtful; see the notes after them.", "structure": {"cell": {"a": 7.021, "c": 15.165}, "sites": [["Cu", "12c", 0, 0, 0.1653], ["Sb", "18e", 0.3428, 0, 0.25]], "relaxed_in": "r²SCAN", "starting_structure": "a calculated one from the Alexandria database"}, "values": {"sites": {"Cu": {"Vzz_1e21_V_per_m2": -1.1, "asymmetry": 0.0, "Vzz_axis": "along c (towards a neighbouring Cu)", "isotope": "63Cu", "quadrupole_coupling_size_MHz": 5.86, "highest_NQR_line_MHz": 2.93}, "Sb": {"Vzz_1e21_V_per_m2": 13.1, "asymmetry": 0.88, "isotope": "121Sb", "quadrupole_coupling_size_MHz": 172, "highest_NQR_line_MHz": 46.3}}}, "ground_state": {"method": "r²SCAN", "program": "dft", "energy_above_hull_meV_per_atom": 108, "magnetic_order": "none"}, "notes_on_the_results": {"notes": ["By Löwdin's projections, Cu's d orbitals hold 9.70 electrons, and dxy + dx²−y² − (dxz + dyz)/2 − dz² is −0.03, with z along the axis of Vzz. These counts move charge from anions to cations, so they compare only between sites with like neighbours, and to about 0.03 electron. A positive imbalance makes Vzz more positive, but uneven p orbitals, which aren't counted, often outweigh it.", "At Sb, a coarser mesh of k-points may change the gradient by up to a quarter, or by 0.04 × 10²¹ V/m² where it is small.", "Where the asymmetry is near 1, Vzz's sign and axis say little."]}, "run_times": {"this_property": ["r²SCAN single point with electric field gradients, 2 runs (10 atoms): 11 s (10×10×10 k-mesh) and 34 s (13×13×13 k-mesh) on 16 vCPUs.", "r²SCAN single point (10 atoms, 484 k-points): 51 s on 4 vCPUs (Intel Xeon).", "Together these used 15 vCPU-minutes."]}}